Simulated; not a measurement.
{"formula": "LiInO2", "space_group": "I4_1/amd", "property": "vacancy", "of": {"defect": "O vacancy", "charge": 0}, "method": {"name": "r²SCAN supercell, relaxed in a fixed cell", "program": "dft", "known_error": "In 25 pure metals the vacancy's energy was 0.3 eV from the measured one on average and up to 1.1 eV off, and O's in twelve oxides 0.8 eV and up to 1.9; no alloy or metallic compound was checked, and of magnetic compounds only two oxides, whose O vacancies were 0.3 and 0.9 eV too high."}, "notes": ["Only the neutral defect was calculated, though in a crystal with a gap a charged one may cost less.", "The remaining notes are on the crystal's structure and ground state.", "The gap in r²SCAN is typically 20 to 30% too narrow, by our tests."], "structure": {"origin_choice": 2, "cell": {"a": 4.325, "c": 9.319}, "sites": [["Li", "4a", 0, 0.75, 0.125], ["In", "4b", 0, 0.25, 0.375], ["O", "8e", 0, 0.25, 0.141]], "relaxed_in": "r²SCAN", "starting_structure": "a calculated one from the Materials Project"}, "values": {"formation_energy_with_its_atom_put_in_its_element_eV": null, "element_as": null, "change_of_net_moment_muB": null}, "ground_state": {"method": "r²SCAN", "program": "dft", "energy_above_hull_meV_per_atom": 0, "magnetic_order": "none"}, "notes_on_the_results": {"notes": ["Its energy isn't settled. One O lies 7.3 Å away, about as far as the supercell reaches, yet its bond to one Li, which is 5.0 Å from the defect, goes from 2.48 to 2.74 Å. So the distortion may be that of the defect and its copies together, and a lone one's may differ. In a supercell of 96 atoms that repeats every 10.3 Å, the calculation gave 4.49 eV for the vacancy, against O₂ molecules. A lone vacancy's energy in this crystal may be very different, so nothing here counts as a value. A learned potential (PET-OMat) gave DFT its first guess."]}, "run_times": {"this_property": ["The learned potential PET-OMat, relaxations of a supercell with a vacancy (95 atoms, 1 defect position): 44 s on 16 vCPUs (Intel Xeon).", "r²SCAN relaxation in a fixed cell, 3 runs (8 k-points): from 29 s (95 atoms, 6 steps) to 45 s (95 atoms, 8 steps) on 16 vCPUs (AMD EPYC), summing to 1.8 min.", "r²SCAN single point, 6 runs (95 atoms): from 16 s (8 k-points) to 44 s (18 k-points) on 16 vCPUs (AMD EPYC), summing to 3.5 min.", "r²SCAN single point, 2 runs (8 atoms): 6 s (96 k-points) and 12 s (216 k-points) on 4 vCPUs (AMD EPYC).", "Together these used 97 vCPU-minutes.", "Its runs, timed or not, include those on the perfect crystal, but not any shared ones behind its element's energy."]}}